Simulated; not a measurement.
{"material": "amorphous Y₀.₉Ti₀.₁O₁.₅₅ on 4H-SiC", "family": "amorphous insulators on GaN and silicon carbide", "design": {"channel": "4H-SiC", "host": "Y", "guest": "Ti", "share": 0.1, "nitrogen": 0}, "what": "one periodic stack of partly crystallised Y₀.₉Ti₀.₁O₁.₅₅ and 4H-SiC(0001), with two interfaces", "formula": "Ti4Y32C120H24O68Si120", "method": "Quenched from the melt with the learned potential PET-MAD, and partly relaxed in r²SCAN with the channel's inner planes held. The barriers use this stack's line-up, HSE06 edges for the channel, and dielectric-dependent PBE0 edges for the vibrating glass. The channel is two mirrored halves, whose backs are capped with hydrogen and face each other across a gap.", "check_against_measurements": {"summary": "Barriers for holes were compared with 18 photoemission values from three groups, mostly of simple oxides on GaN. A change of insulator within one group's values was 0.63 eV off, against 1.03 eV for predicting no change, but among the metal oxides alone it was hardly better than predicting no change. Barriers for electrons failed the same check (1.6 eV off, no better than no change), and oxynitrides, the interface's own dipole and the other properties are unchecked.", "properties": {"barrier for holes": {"bar": "missed, with an error in a change of 0.63 eV, where 0.5 was allowed and predicting no change gives 1.03", "least_change_taken_as_resolved": "0.65 eV"}}, "failed": {"barrier for electrons": "an error in a change of 1.63 eV, against a bar of 0.50 and 1.60 for predicting no change"}}, "known_limit": "Against 12 measured cases on GaN and SiC, ten of this method's conduction edges were within about 0.8 eV, as often high as low. MgO's was about 3 eV too low, and that of an oxide of Al and Ti 1.5 eV too high. So a change in the barrier for electrons between insulators was no better than predicting none.", "caveats": ["By our own rule, a cell is partly crystallised if its cations' strongest Bragg peak is over half a perfect crystal's. Glassy ones have 0.15 to 0.4 of it, and some lie between.", "The hybrid's gaps of these glasses can miss those of real films by about 2 eV either way. Silica's is 9.9 eV against a measured 8.9 (Afanas'ev and Stesmans, 2000), and MgO's barriers on GaN are 2.3 eV for holes and 0.1 for electrons, against a measured 1.2 and 2.8 (Supardan and colleagues, 2019)."], "caution": "Some of these results are doubtful; see the notes after them.", "quench_ps": 13.8, "partly_crystallised": true, "strongest_bragg_peak_of_the_cations": 0.579, "barriers_ev": {"electrons": -0.235, "holes": 2.842}, "r2scan_gap_at_one_k_point_ev": 1.584, "largest_force_left_ev_angstrom": 0.171, "structure_from_learned_potential": {"lattice_angstrom": [[9.228, 5.328, 0.0], [-9.228, 5.328, 0.0], [0.0, 0.0, 45.113]], "sites_fractional": [["Si", 0.9997, 0.5017, 0.6079], ["Si", 0.1671, 0.841, 0.6089], ["Si", 0.9993, 0.0056, 0.6066], ["Si", 0.1681, 0.3426, 0.6067], ["Si", 0.3357, 0.677, 0.6083], ["Si", 0.3306, 0.1717, 0.6078], ["Si", 0.5, 0.5073, 0.6076], ["Si", 0.6679, 0.8372, 0.6079], ["Si", 0.4982, 0.0062, 0.607], ["Si", 0.6655, 0.3348, 0.6085], ["Si", 0.8337, 0.6704, 0.609], ["Si", 0.8288, 0.1647, 0.6073], ["C", 0.1662, 0.6716, 0.5946], ["C", 0.3315, 0.0051, 0.5936], ["C", 0.1663, 0.173, 0.5934], ["C", 0.3348, 0.5086, 0.5934], ["C", 0.5022, 0.8397, 0.5939], ["C", 0.4996, 0.3379, 0.5945], ["C", 0.6684, 0.6708, 0.594], ["C", 0.832, 0.0013, 0.5929], ["C", 0.6654, 0.1704, 0.5933], ["C", 0.8327, 0.503, 0.5946], ["C", 0.9991, 0.8366, 0.5943], ["C", 0.9976, 0.3347, 0.5937], ["Si", 0.1666, 0.6676, 0.5523], ["Si", 0.3327, 0.0007, 0.5518], ["Si", 0.1667, 0.1677, 0.5516], ["Si", 0.3337, 0.5017, 0.5517], ["Si", 0.5004, 0.8343, 0.5519], ["Si", 0.5, 0.3339, 0.5522], ["Si", 0.6672, 0.6674, 0.552], ["Si", 0.8328, 0.9999, 0.5515], ["Si", 0.6664, 0.1674, 0.5517], ["Si", 0.8331, 0.5005, 0.5522], ["Si", 0.9996, 0.8334, 0.5521], ["Si", 0.9994, 0.3335, 0.5518], ["C", 0.1667, 0.5, 0.5378], ["C", 0.3333, 0.8333, 0.5378], ["C", 0.1667, 1.0, 0.5378], ["C", 0.3333, 0.3333, 0.5378], ["C", 0.5, 0.6667, 0.5378], ["C", 0.5, 0.1667, 0.5378], ["C", 0.6667, 0.5, 0.5378], ["C", 0.8333, 0.8333, 0.5378], ["C", 0.6667, 1.0, 0.5378], ["C", 0.8333, 0.3333, 0.5378], ["C", 0.0, 0.6667, 0.5378], ["C", 0.0, 0.1667, 0.5378], ["Si", 0.1667, 0.5, 0.4958], ["Si", 0.3333, 0.8333, 0.4958], ["Si", 0.1667, 1.0, 0.4958], ["Si", 0.3333, 0.3333, 0.4958], ["Si", 0.5, 0.6667, 0.4958], ["Si", 0.5, 0.1667, 0.4958], ["Si", 0.6667, 0.5, 0.4958], ["Si", 0.8333, 0.8333, 0.4958], ["Si", 0.6667, 1.0, 0.4958], ["Si", 0.8333, 0.3333, 0.4958], ["Si", 0.0, 0.6667, 0.4958], ["Si", 0.0, 0.1667, 0.4958], ["C", 0.1667, 0.6667, 0.4819], ["C", 0.3333, 0.0, 0.4819], ["C", 0.1667, 0.1667, 0.4819], ["C", 0.3333, 0.5, 0.4819], ["C", 0.5, 0.8333, 0.4819], ["C", 0.5, 0.3333, 0.4819], ["C", 0.6667, 0.6667, 0.4819], ["C", 0.8333, 0.0, 0.4819], ["C", 0.6667, 0.1667, 0.4819], ["C", 0.8333, 0.5, 0.4819], ["C", 0.0, 0.8333, 0.4819], ["C", 0.0, 0.3333, 0.4819], ["Si", 0.1667, 0.6667, 0.44], ["Si", 0.3333, 0.0, 0.44], ["Si", 0.1667, 0.1667, 0.44], ["Si", 0.3333, 0.5, 0.44], ["Si", 0.5, 0.8333, 0.44], ["Si", 0.5, 0.3333, 0.44], ["Si", 0.6667, 0.6667, 0.44], ["Si", 0.8333, 0.0, 0.44], ["Si", 0.6667, 0.1667, 0.44], ["Si", 0.8333, 0.5, 0.44], ["Si", 0.0, 0.8333, 0.44], ["Si", 0.0, 0.3333, 0.44], ["C", 1.0, 0.5, 0.4262], ["C", 0.1667, 0.8333, 0.4262], ["C", 0.0, 0.0, 0.4262], ["C", 0.1667, 0.3333, 0.4262], ["C", 0.3333, 0.6667, 0.4262], ["C", 0.3333, 0.1667, 0.4262], ["C", 0.5, 0.5, 0.4262], ["C", 0.6667, 0.8333, 0.4262], ["C", 0.5, 1.0, 0.4262], ["C", 0.6667, 0.3333, 0.4262], ["C", 0.8333, 0.6667, 0.4262], ["C", 0.8333, 0.1667, 0.4262], ["Si", 1.0, 0.5, 0.3842], ["Si", 0.1667, 0.8333, 0.3842], ["Si", 0.0, 0.0, 0.3842], ["Si", 0.1667, 0.3333, 0.3842], ["Si", 0.3333, 0.6667, 0.3842], ["Si", 0.3333, 0.1667, 0.3842], ["Si", 0.5, 0.5, 0.3842], ["Si", 0.6667, 0.8333, 0.3842], ["Si", 0.5, 1.0, 0.3842], ["Si", 0.6667, 0.3333, 0.3842], ["Si", 0.8333, 0.6667, 0.3842], ["Si", 0.8333, 0.1667, 0.3842], ["C", 0.1667, 0.6667, 0.3702], ["C", 0.3333, 0.0, 0.3702], ["C", 0.1667, 0.1667, 0.3702], ["C", 0.3333, 0.5, 0.3702], ["C", 0.5, 0.8333, 0.3702], ["C", 0.5, 0.3333, 0.3702], ["C", 0.6667, 0.6667, 0.3702], ["C", 0.8333, 0.0, 0.3702], ["C", 0.6667, 0.1667, 0.3702], ["C", 0.8333, 0.5, 0.3702], ["C", 0.0, 0.8333, 0.3702], ["C", 0.0, 0.3333, 0.3702], ["H", 0.1667, 0.6667, 0.3465], ["H", 0.3333, 0.0, 0.3465], ["H", 0.1667, 0.1667, 0.3465], ["H", 0.3333, 0.5, 0.3465], ["H", 0.5, 0.8333, 0.3465], ["H", 0.5, 0.3333, 0.3465], ["H", 0.6667, 0.6667, 0.3465], ["H", 0.8333, 0.0, 0.3465], ["H", 0.6667, 0.1667, 0.3465], ["H", 0.8333, 0.5, 0.3465], ["H", 0.0, 0.8333, 0.3465], ["H", 0.0, 0.3333, 0.3465], ["Si", 0.001, 0.4972, 0.9999], ["Si", 0.1646, 0.8293, 0.9995], ["Si", 0.9977, 0.9981, 0.9985], ["Si", 0.1743, 0.3406, 0.0006], ["Si", 0.3361, 0.6668, 0.9993], ["Si", 0.3301, 0.1671, 0.9986], ["Si", 0.5018, 0.4973, 0.002], ["Si", 0.6644, 0.8323, 0.0017], ["Si", 0.5008, 0.0007, 0.999], ["Si", 0.6657, 0.3299, 0.9998], ["Si", 0.8323, 0.6627, 0.9993], ["Si", 0.8429, 0.1675, 0.9996], ["C", 0.1685, 0.6656, 0.0134], ["C", 0.3321, 0.9996, 0.0127], ["C", 0.1645, 0.1667, 0.0131], ["C", 0.3385, 0.5037, 0.0149], ["C", 0.4977, 0.834, 0.014], ["C", 0.4988, 0.3294, 0.0141], ["C", 0.6681, 0.665, 0.0144], ["C", 0.8345, 0.9987, 0.0143], ["C", 0.6706, 0.1652, 0.013], ["C", 0.833, 0.4977, 0.0137], ["C", 0.999, 0.8318, 0.0129], ["C", 0.0048, 0.3344, 0.0143], ["Si", 0.1673, 0.6667, 0.0555], ["Si", 0.3331, 0.0, 0.0551], ["Si", 0.1659, 0.1663, 0.0553], ["Si", 0.3341, 0.5009, 0.0563], ["Si", 0.499, 0.8336, 0.0558], ["Si", 0.4995, 0.3322, 0.0559], ["Si", 0.6672, 0.6662, 0.056], ["Si", 0.834, 0.0002, 0.0558], ["Si", 0.6675, 0.1663, 0.0553], ["Si", 0.8332, 0.4996, 0.0555], ["Si", 0.9997, 0.8332, 0.0553], ["Si", 0.0007, 0.3334, 0.0558], ["C", 0.1667, 0.5, 0.0696], ["C", 0.3333, 0.8333, 0.0696], ["C", 0.1667, 1.0, 0.0696], ["C", 0.3333, 0.3333, 0.0696], ["C", 0.5, 0.6667, 0.0696], ["C", 0.5, 0.1667, 0.0696], ["C", 0.6667, 0.5, 0.0696], ["C", 0.8333, 0.8333, 0.0696], ["C", 0.6667, 1.0, 0.0696], ["C", 0.8333, 0.3333, 0.0696], ["C", 0.0, 0.6667, 0.0696], ["C", 0.0, 0.1667, 0.0696], ["Si", 0.1667, 0.5, 0.1116], ["Si", 0.3333, 0.8333, 0.1116], ["Si", 0.1667, 1.0, 0.1116], ["Si", 0.3333, 0.3333, 0.1116], ["Si", 0.5, 0.6667, 0.1116], ["Si", 0.5, 0.1667, 0.1116], ["Si", 0.6667, 0.5, 0.1116], ["Si", 0.8333, 0.8333, 0.1116], ["Si", 0.6667, 1.0, 0.1116], ["Si", 0.8333, 0.3333, 0.1116], ["Si", 0.0, 0.6667, 0.1116], ["Si", 0.0, 0.1667, 0.1116], ["C", 0.1667, 0.6667, 0.1256], ["C", 0.3333, 0.0, 0.1256], ["C", 0.1667, 0.1667, 0.1256], ["C", 0.3333, 0.5, 0.1256], ["C", 0.5, 0.8333, 0.1256], ["C", 0.5, 0.3333, 0.1256], ["C", 0.6667, 0.6667, 0.1256], ["C", 0.8333, 0.0, 0.1256], ["C", 0.6667, 0.1667, 0.1256], ["C", 0.8333, 0.5, 0.1256], ["C", 0.0, 0.8333, 0.1256], ["C", 0.0, 0.3333, 0.1256], ["Si", 0.1667, 0.6667, 0.1674], ["Si", 0.3333, 0.0, 0.1674], ["Si", 0.1667, 0.1667, 0.1674], ["Si", 0.3333, 0.5, 0.1674], ["Si", 0.5, 0.8333, 0.1674], ["Si", 0.5, 0.3333, 0.1674], ["Si", 0.6667, 0.6667, 0.1674], ["Si", 0.8333, 0.0, 0.1674], ["Si", 0.6667, 0.1667, 0.1674], ["Si", 0.8333, 0.5, 0.1674], ["Si", 0.0, 0.8333, 0.1674], ["Si", 0.0, 0.3333, 0.1674], ["C", 1.0, 0.5, 0.1813], ["C", 0.1667, 0.8333, 0.1813], ["C", 0.0, 0.0, 0.1813], ["C", 0.1667, 0.3333, 0.1813], ["C", 0.3333, 0.6667, 0.1813], ["C", 0.3333, 0.1667, 0.1813], ["C", 0.5, 0.5, 0.1813], ["C", 0.6667, 0.8333, 0.1813], ["C", 0.5, 1.0, 0.1813], ["C", 0.6667, 0.3333, 0.1813], ["C", 0.8333, 0.6667, 0.1813], ["C", 0.8333, 0.1667, 0.1813], ["Si", 1.0, 0.5, 0.2232], ["Si", 0.1667, 0.8333, 0.2232], ["Si", 0.0, 0.0, 0.2232], ["Si", 0.1667, 0.3333, 0.2232], ["Si", 0.3333, 0.6667, 0.2232], ["Si", 0.3333, 0.1667, 0.2232], ["Si", 0.5, 0.5, 0.2232], ["Si", 0.6667, 0.8333, 0.2232], ["Si", 0.5, 1.0, 0.2232], ["Si", 0.6667, 0.3333, 0.2232], ["Si", 0.8333, 0.6667, 0.2232], ["Si", 0.8333, 0.1667, 0.2232], ["C", 0.1667, 0.6667, 0.2372], ["C", 0.3333, 0.0, 0.2372], ["C", 0.1667, 0.1667, 0.2372], ["C", 0.3333, 0.5, 0.2372], ["C", 0.5, 0.8333, 0.2372], ["C", 0.5, 0.3333, 0.2372], ["C", 0.6667, 0.6667, 0.2372], ["C", 0.8333, 0.0, 0.2372], ["C", 0.6667, 0.1667, 0.2372], ["C", 0.8333, 0.5, 0.2372], ["C", 0.0, 0.8333, 0.2372], ["C", 0.0, 0.3333, 0.2372], ["H", 0.1667, 0.6667, 0.2609], ["H", 0.3333, 0.0, 0.2609], ["H", 0.1667, 0.1667, 0.2609], ["H", 0.3333, 0.5, 0.2609], ["H", 0.5, 0.8333, 0.2609], ["H", 0.5, 0.3333, 0.2609], ["H", 0.6667, 0.6667, 0.2609], ["H", 0.8333, 0.0, 0.2609], ["H", 0.6667, 0.1667, 0.2609], ["H", 0.8333, 0.5, 0.2609], ["H", 0.0, 0.8333, 0.2609], ["H", 0.0, 0.3333, 0.2609], ["Y", 0.8484, 0.8582, 0.6758], ["O", 0.8983, 0.8769, 0.7572], ["Y", 0.9799, 0.5581, 0.8153], ["O", 0.4478, 0.7207, 0.8538], ["O", 0.8538, 0.5025, 0.697], ["Y", 0.7305, 0.3344, 0.8672], ["Y", 0.1418, 0.9677, 0.7448], ["O", 0.0097, 0.2515, 0.8918], ["O", 0.7201, 0.6665, 0.7085], ["O", 0.3885, 0.3676, 0.6953], ["Y", 0.4017, 0.087, 0.6783], ["Y", 0.1471, 0.2451, 0.8036], ["O", 0.7871, 0.167, 0.7597], ["O", 0.8664, 0.1734, 0.9636], ["Ti", 0.3931, 0.5395, 0.9405], ["Y", 0.3335, 0.5319, 0.6748], ["O", 0.7436, 0.9432, 0.7072], ["O", 0.4981, 0.068, 0.7886], ["O", 0.923, 0.0898, 0.8162], ["O", 0.1581, 0.219, 0.7551], ["O", 0.1775, 0.5685, 0.7032], ["Y", 0.8608, 0.8302, 0.8064], ["Y", 0.7901, 0.8425, 0.9335], ["Y", 0.8532, 0.6158, 0.7374], ["O", 0.3718, 0.1288, 0.731], ["O", 0.3203, 0.1719, 0.6443], ["Ti", 0.6382, 0.4715, 0.7958], ["O", 0.1842, 0.029, 0.7947], ["O", 0.3673, 0.7342, 0.7627], ["O", 0.0029, 0.4964, 0.9643], ["Y", 0.1664, 0.4413, 0.8664], ["O", 0.0988, 0.7436, 0.7338], ["Y", 0.7048, 0.0631, 0.8016], ["Ti", 0.3697, 0.1091, 0.8071], ["O", 0.3435, 0.6553, 0.9621], ["O", 0.4591, 0.715, 0.7073], ["O", 0.5695, 0.641, 0.9175], ["O", 0.3405, 0.8773, 0.6993], ["O", 0.491, 0.0114, 0.6431], ["Y", 0.8501, 0.3052, 0.6757], ["O", 0.0035, 0.2485, 0.6969], ["O", 0.6561, 0.323, 0.9637], ["O", 0.0526, 0.9981, 0.7033], ["Y", 0.6281, 0.7646, 0.7415], ["O", 0.1787, 0.3594, 0.6429], ["O", 0.6534, 0.8255, 0.9666], ["O", 0.3458, 0.6936, 0.6446], ["Y", 0.6668, 0.482, 0.9304], ["O", 0.6186, 0.5996, 0.8214], ["Y", 0.6148, 0.6564, 0.8685], ["O", 0.0174, 0.7605, 0.8312], ["O", 0.6738, 0.8393, 0.6447], ["O", 0.3615, 0.068, 0.8473], ["Y", 0.8525, 0.0689, 0.8671], ["Y", 0.9313, 0.1104, 0.7341], ["O", 0.5025, 0.1122, 0.9023], ["Y", 0.427, 0.6485, 0.8024], ["O", 0.8133, 0.1494, 0.6429], ["Y", 0.3922, 0.3444, 0.743], ["O", 0.1798, 0.4801, 0.8138], ["O", 0.2359, 0.2943, 0.8483], ["O", 0.8793, 0.7072, 0.906], ["O", 0.2955, 0.4178, 0.9084], ["O", 0.5821, 0.4264, 0.8806], ["O", 0.7991, 0.3917, 0.9126], ["Y", 0.1463, 0.1864, 0.6727], ["Y", 0.5974, 0.1812, 0.7437], ["O", 0.8323, 0.6183, 0.786], ["O", 0.665, 0.3335, 0.6452], ["O", 0.3159, 0.1657, 0.9625], ["O", 0.2157, 0.814, 0.8978], ["Y", 0.3553, 0.2416, 0.8779], ["O", 0.6223, 0.1489, 0.697], ["O", 0.7346, 0.9905, 0.9083], ["O", 0.5053, 0.554, 0.7671], ["O", 0.8272, 0.6559, 0.9625], ["O", 0.9988, 0.0126, 0.6429], ["O", 0.4998, 0.0096, 0.9624], ["O", 0.8307, 0.6714, 0.6463], ["Y", 0.4464, 0.9335, 0.871], ["O", 0.1674, 0.8493, 0.6451], ["O", 0.7246, 0.3923, 0.8189], ["O", 0.9685, 0.4637, 0.8571], ["Y", 0.5641, 0.9115, 0.6764], ["O", 0.2028, 0.3669, 0.9646], ["Y", 0.0182, 0.6382, 0.9314], ["Y", 0.0462, 0.853, 0.8747], ["Y", 0.6991, 0.1644, 0.9351], ["O", 0.8319, 0.8542, 0.8591], ["O", 0.1708, 0.0695, 0.903], ["Y", 0.0919, 0.2004, 0.9326], ["O", 0.427, 0.2994, 0.7982], ["O", 0.4985, 0.4864, 0.9649], ["O", 0.1568, 0.8183, 0.9628], ["O", 0.6722, 0.0999, 0.8507], ["O", 0.64, 0.3996, 0.7534], ["O", 0.6509, 0.8461, 0.7912], ["O", 0.9975, 0.496, 0.6444], ["Ti", 0.2913, 0.7266, 0.726], ["Y", 0.3145, 0.9999, 0.9351], ["O", 0.5033, 0.5199, 0.6439], ["Y", 0.0789, 0.6731, 0.6761], ["Y", 0.6461, 0.4879, 0.6741], ["O", 0.9879, 0.9955, 0.9617]]}, "structure_after_r2scan": {"lattice_angstrom": [[9.228, 5.328, 0.0], [-9.228, 5.328, 0.0], [0.0, 0.0, 45.113]], "sites_fractional": [["Si", 0.9995, 0.4987, 0.6075], ["Si", 0.1671, 0.8388, 0.6086], ["Si", 0.9994, 0.0032, 0.6064], ["Si", 0.1681, 0.3393, 0.6069], ["Si", 0.3335, 0.673, 0.6082], ["Si", 0.3319, 0.1689, 0.6076], ["Si", 0.501, 0.5043, 0.6072], ["Si", 0.6683, 0.8344, 0.6077], ["Si", 0.4989, 0.0028, 0.6068], ["Si", 0.6665, 0.332, 0.6081], ["Si", 0.8336, 0.6679, 0.6082], ["Si", 0.8292, 0.1623, 0.6072], ["C", 0.1655, 0.6694, 0.5944], ["C", 0.3324, 0.0027, 0.5935], ["C", 0.1669, 0.1705, 0.5935], ["C", 0.3348, 0.5056, 0.5937], ["C", 0.5015, 0.8361, 0.5941], ["C", 0.5003, 0.3353, 0.5944], ["C", 0.6683, 0.6685, 0.5937], ["C", 0.8323, 0.9993, 0.5929], ["C", 0.6657, 0.1676, 0.5932], ["C", 0.8331, 0.5008, 0.5944], ["C", 0.9995, 0.8349, 0.5942], ["C", 0.9982, 0.3323, 0.5937], ["Si", 0.1664, 0.6672, 0.5521], ["Si", 0.3329, 0.0003, 0.5518], ["Si", 0.1667, 0.1674, 0.5517], ["Si", 0.3337, 0.5012, 0.5518], ["Si", 0.5004, 0.8336, 0.5519], ["Si", 0.5001, 0.3334, 0.5521], ["Si", 0.6672, 0.6671, 0.5518], ["Si", 0.8328, 0.9995, 0.5515], ["Si", 0.6664, 0.1669, 0.5516], ["Si", 0.8331, 0.5001, 0.5521], ["Si", 0.9997, 0.8331, 0.552], ["Si", 0.9995, 0.3329, 0.5518], ["C", 0.1667, 0.5, 0.5378], ["C", 0.3333, 0.8333, 0.5378], ["C", 0.1667, 1.0, 0.5378], ["C", 0.3333, 0.3333, 0.5378], ["C", 0.5, 0.6667, 0.5378], ["C", 0.5, 0.1667, 0.5378], ["C", 0.6667, 0.5, 0.5378], ["C", 0.8333, 0.8333, 0.5378], ["C", 0.6667, 1.0, 0.5378], ["C", 0.8333, 0.3333, 0.5378], ["C", 0.0, 0.6667, 0.5378], ["C", 0.0, 0.1667, 0.5378], ["Si", 0.1667, 0.5, 0.4958], ["Si", 0.3333, 0.8333, 0.4958], ["Si", 0.1667, 1.0, 0.4958], ["Si", 0.3333, 0.3333, 0.4958], ["Si", 0.5, 0.6667, 0.4958], ["Si", 0.5, 0.1667, 0.4958], ["Si", 0.6667, 0.5, 0.4958], ["Si", 0.8333, 0.8333, 0.4958], ["Si", 0.6667, 1.0, 0.4958], ["Si", 0.8333, 0.3333, 0.4958], ["Si", 0.0, 0.6667, 0.4958], ["Si", 0.0, 0.1667, 0.4958], ["C", 0.1667, 0.6667, 0.4819], ["C", 0.3333, 0.0, 0.4819], ["C", 0.1667, 0.1667, 0.4819], ["C", 0.3333, 0.5, 0.4819], ["C", 0.5, 0.8333, 0.4819], ["C", 0.5, 0.3333, 0.4819], ["C", 0.6667, 0.6667, 0.4819], ["C", 0.8333, 0.0, 0.4819], ["C", 0.6667, 0.1667, 0.4819], ["C", 0.8333, 0.5, 0.4819], ["C", 0.0, 0.8333, 0.4819], ["C", 0.0, 0.3333, 0.4819], ["Si", 0.1667, 0.6667, 0.44], ["Si", 0.3333, 0.0, 0.44], ["Si", 0.1667, 0.1667, 0.44], ["Si", 0.3333, 0.5, 0.44], ["Si", 0.5, 0.8333, 0.44], ["Si", 0.5, 0.3333, 0.44], ["Si", 0.6667, 0.6667, 0.44], ["Si", 0.8333, 0.0, 0.44], ["Si", 0.6667, 0.1667, 0.44], ["Si", 0.8333, 0.5, 0.44], ["Si", 0.0, 0.8333, 0.44], ["Si", 0.0, 0.3333, 0.44], ["C", 1.0, 0.5, 0.4262], ["C", 0.1667, 0.8333, 0.4262], ["C", 0.0, 0.0, 0.4262], ["C", 0.1667, 0.3333, 0.4262], ["C", 0.3333, 0.6667, 0.4262], ["C", 0.3333, 0.1667, 0.4262], ["C", 0.5, 0.5, 0.4262], ["C", 0.6667, 0.8333, 0.4262], ["C", 0.5, 1.0, 0.4262], ["C", 0.6667, 0.3333, 0.4262], ["C", 0.8333, 0.6667, 0.4262], ["C", 0.8333, 0.1667, 0.4262], ["Si", 1.0, 0.5, 0.3842], ["Si", 0.1667, 0.8333, 0.3842], ["Si", 0.0, 0.0, 0.3842], ["Si", 0.1667, 0.3333, 0.3842], ["Si", 0.3333, 0.6667, 0.3842], ["Si", 0.3333, 0.1667, 0.3842], ["Si", 0.5, 0.5, 0.3842], ["Si", 0.6667, 0.8333, 0.3842], ["Si", 0.5, 1.0, 0.3842], ["Si", 0.6667, 0.3333, 0.3842], ["Si", 0.8333, 0.6667, 0.3842], ["Si", 0.8333, 0.1667, 0.3842], ["C", 0.1667, 0.6667, 0.3702], ["C", 0.3333, 0.0, 0.3702], ["C", 0.1667, 0.1667, 0.3702], ["C", 0.3333, 0.5, 0.3702], ["C", 0.5, 0.8333, 0.3702], ["C", 0.5, 0.3333, 0.3702], ["C", 0.6667, 0.6667, 0.3702], ["C", 0.8333, 0.0, 0.3702], ["C", 0.6667, 0.1667, 0.3702], ["C", 0.8333, 0.5, 0.3702], ["C", 0.0, 0.8333, 0.3702], ["C", 0.0, 0.3333, 0.3702], ["H", 0.1667, 0.6667, 0.3465], ["H", 0.3333, 0.0, 0.3465], ["H", 0.1667, 0.1667, 0.3465], ["H", 0.3333, 0.5, 0.3465], ["H", 0.5, 0.8333, 0.3465], ["H", 0.5, 0.3333, 0.3465], ["H", 0.6667, 0.6667, 0.3465], ["H", 0.8333, 0.0, 0.3465], ["H", 0.6667, 0.1667, 0.3465], ["H", 0.8333, 0.5, 0.3465], ["H", 0.0, 0.8333, 0.3465], ["H", 0.0, 0.3333, 0.3465], ["Si", 0.9992, 0.4949, 0.9999], ["Si", 0.1638, 0.8281, 0.9999], ["Si", 0.9959, 0.9957, 0.9989], ["Si", 0.1726, 0.3391, 0.0006], ["Si", 0.335, 0.6656, 0.9994], ["Si", 0.3286, 0.1638, 0.9981], ["Si", 0.5001, 0.496, 0.0021], ["Si", 0.663, 0.8308, 0.0016], ["Si", 0.5015, 0.0005, 0.999], ["Si", 0.6651, 0.331, 0.0004], ["Si", 0.8311, 0.6625, 0.9994], ["Si", 0.8399, 0.1638, 1.0], ["C", 0.1671, 0.6636, 0.0134], ["C", 0.332, 0.9984, 0.0126], ["C", 0.164, 0.1652, 0.0127], ["C", 0.3372, 0.5023, 0.0148], ["C", 0.4973, 0.8333, 0.0139], ["C", 0.4968, 0.3279, 0.0138], ["C", 0.6665, 0.6639, 0.0142], ["C", 0.8327, 0.996, 0.0145], ["C", 0.6698, 0.1657, 0.0131], ["C", 0.8324, 0.4978, 0.0137], ["C", 0.9982, 0.8305, 0.0131], ["C", 0.0029, 0.3321, 0.0142], ["Si", 0.1671, 0.6662, 0.0555], ["Si", 0.3331, 0.9998, 0.0551], ["Si", 0.1658, 0.166, 0.0552], ["Si", 0.3339, 0.5008, 0.0563], ["Si", 0.4988, 0.8334, 0.0557], ["Si", 0.499, 0.3317, 0.0558], ["Si", 0.667, 0.6661, 0.056], ["Si", 0.8336, 0.9995, 0.0559], ["Si", 0.6674, 0.1663, 0.0554], ["Si", 0.8331, 0.4997, 0.0556], ["Si", 0.9993, 0.8328, 0.0554], ["Si", 0.0005, 0.333, 0.0558], ["C", 0.1667, 0.5, 0.0696], ["C", 0.3333, 0.8333, 0.0696], ["C", 0.1667, 1.0, 0.0696], ["C", 0.3333, 0.3333, 0.0696], ["C", 0.5, 0.6667, 0.0696], ["C", 0.5, 0.1667, 0.0696], ["C", 0.6667, 0.5, 0.0696], ["C", 0.8333, 0.8333, 0.0696], ["C", 0.6667, 1.0, 0.0696], ["C", 0.8333, 0.3333, 0.0696], ["C", 0.0, 0.6667, 0.0696], ["C", 0.0, 0.1667, 0.0696], ["Si", 0.1667, 0.5, 0.1116], ["Si", 0.3333, 0.8333, 0.1116], ["Si", 0.1667, 1.0, 0.1116], ["Si", 0.3333, 0.3333, 0.1116], ["Si", 0.5, 0.6667, 0.1116], ["Si", 0.5, 0.1667, 0.1116], ["Si", 0.6667, 0.5, 0.1116], ["Si", 0.8333, 0.8333, 0.1116], ["Si", 0.6667, 1.0, 0.1116], ["Si", 0.8333, 0.3333, 0.1116], ["Si", 0.0, 0.6667, 0.1116], ["Si", 0.0, 0.1667, 0.1116], ["C", 0.1667, 0.6667, 0.1256], ["C", 0.3333, 0.0, 0.1256], ["C", 0.1667, 0.1667, 0.1256], ["C", 0.3333, 0.5, 0.1256], ["C", 0.5, 0.8333, 0.1256], ["C", 0.5, 0.3333, 0.1256], ["C", 0.6667, 0.6667, 0.1256], ["C", 0.8333, 0.0, 0.1256], ["C", 0.6667, 0.1667, 0.1256], ["C", 0.8333, 0.5, 0.1256], ["C", 0.0, 0.8333, 0.1256], ["C", 0.0, 0.3333, 0.1256], ["Si", 0.1667, 0.6667, 0.1674], ["Si", 0.3333, 0.0, 0.1674], ["Si", 0.1667, 0.1667, 0.1674], ["Si", 0.3333, 0.5, 0.1674], ["Si", 0.5, 0.8333, 0.1674], ["Si", 0.5, 0.3333, 0.1674], ["Si", 0.6667, 0.6667, 0.1674], ["Si", 0.8333, 0.0, 0.1674], ["Si", 0.6667, 0.1667, 0.1674], ["Si", 0.8333, 0.5, 0.1674], ["Si", 0.0, 0.8333, 0.1674], ["Si", 0.0, 0.3333, 0.1674], ["C", 1.0, 0.5, 0.1813], ["C", 0.1667, 0.8333, 0.1813], ["C", 0.0, 0.0, 0.1813], ["C", 0.1667, 0.3333, 0.1813], ["C", 0.3333, 0.6667, 0.1813], ["C", 0.3333, 0.1667, 0.1813], ["C", 0.5, 0.5, 0.1813], ["C", 0.6667, 0.8333, 0.1813], ["C", 0.5, 1.0, 0.1813], ["C", 0.6667, 0.3333, 0.1813], ["C", 0.8333, 0.6667, 0.1813], ["C", 0.8333, 0.1667, 0.1813], ["Si", 1.0, 0.5, 0.2232], ["Si", 0.1667, 0.8333, 0.2232], ["Si", 0.0, 0.0, 0.2232], ["Si", 0.1667, 0.3333, 0.2232], ["Si", 0.3333, 0.6667, 0.2232], ["Si", 0.3333, 0.1667, 0.2232], ["Si", 0.5, 0.5, 0.2232], ["Si", 0.6667, 0.8333, 0.2232], ["Si", 0.5, 1.0, 0.2232], ["Si", 0.6667, 0.3333, 0.2232], ["Si", 0.8333, 0.6667, 0.2232], ["Si", 0.8333, 0.1667, 0.2232], ["C", 0.1667, 0.6667, 0.2372], ["C", 0.3333, 0.0, 0.2372], ["C", 0.1667, 0.1667, 0.2372], ["C", 0.3333, 0.5, 0.2372], ["C", 0.5, 0.8333, 0.2372], ["C", 0.5, 0.3333, 0.2372], ["C", 0.6667, 0.6667, 0.2372], ["C", 0.8333, 0.0, 0.2372], ["C", 0.6667, 0.1667, 0.2372], ["C", 0.8333, 0.5, 0.2372], ["C", 0.0, 0.8333, 0.2372], ["C", 0.0, 0.3333, 0.2372], ["H", 0.1667, 0.6667, 0.2609], ["H", 0.3333, 0.0, 0.2609], ["H", 0.1667, 0.1667, 0.2609], ["H", 0.3333, 0.5, 0.2609], ["H", 0.5, 0.8333, 0.2609], ["H", 0.5, 0.3333, 0.2609], ["H", 0.6667, 0.6667, 0.2609], ["H", 0.8333, 0.0, 0.2609], ["H", 0.6667, 0.1667, 0.2609], ["H", 0.8333, 0.5, 0.2609], ["H", 0.0, 0.8333, 0.2609], ["H", 0.0, 0.3333, 0.2609], ["Y", 0.8532, 0.8513, 0.6751], ["O", 0.9107, 0.8581, 0.7559], ["Y", 0.9722, 0.5341, 0.8153], ["O", 0.4866, 0.7304, 0.8517], ["O", 0.8661, 0.5025, 0.6963], ["Y", 0.7296, 0.32, 0.8673], ["Y", 0.1532, 0.9594, 0.7444], ["O", 0.0041, 0.2223, 0.8973], ["O", 0.7236, 0.6571, 0.7082], ["O", 0.3903, 0.361, 0.6954], ["Y", 0.4007, 0.0752, 0.6775], ["Y", 0.1667, 0.2313, 0.8042], ["O", 0.7976, 0.1623, 0.7588], ["O", 0.855, 0.1604, 0.964], ["Ti", 0.3903, 0.5371, 0.9408], ["Y", 0.3437, 0.5281, 0.6738], ["O", 0.7504, 0.9346, 0.7079], ["O", 0.5084, 0.055, 0.7867], ["O", 0.934, 0.0822, 0.8128], ["O", 0.1674, 0.2002, 0.7551], ["O", 0.1855, 0.5564, 0.7036], ["Y", 0.8705, 0.8182, 0.805], ["Y", 0.7877, 0.8451, 0.9336], ["Y", 0.8638, 0.613, 0.7367], ["O", 0.3811, 0.1218, 0.7299], ["O", 0.324, 0.1677, 0.6442], ["Ti", 0.6429, 0.4633, 0.7951], ["O", 0.1943, 0.0072, 0.7948], ["O", 0.3814, 0.7149, 0.7617], ["O", 0.9963, 0.4885, 0.9643], ["Y", 0.1614, 0.4084, 0.8684], ["O", 0.1123, 0.7338, 0.7345], ["Y", 0.7168, 0.0537, 0.8002], ["Ti", 0.3817, 0.0928, 0.8068], ["O", 0.3433, 0.6552, 0.9621], ["O", 0.4673, 0.7103, 0.7061], ["O", 0.5675, 0.6356, 0.9174], ["O", 0.3436, 0.8654, 0.6988], ["O", 0.4927, 0.0038, 0.6431], ["Y", 0.8579, 0.3017, 0.6756], ["O", 0.0042, 0.2354, 0.6974], ["O", 0.6572, 0.3291, 0.9639], ["O", 0.0608, 0.9876, 0.7026], ["Y", 0.6286, 0.751, 0.7406], ["O", 0.1792, 0.353, 0.6433], ["O", 0.6511, 0.8245, 0.9662], ["O", 0.3344, 0.6838, 0.6448], ["Y", 0.6616, 0.4842, 0.9297], ["O", 0.6365, 0.5965, 0.8218], ["Y", 0.6461, 0.6641, 0.8695], ["O", 0.0174, 0.7303, 0.833], ["O", 0.6749, 0.8339, 0.6446], ["O", 0.3854, 0.063, 0.8464], ["Y", 0.883, 0.0692, 0.8637], ["Y", 0.9395, 0.0992, 0.7345], ["O", 0.5235, 0.1158, 0.9018], ["Y", 0.4464, 0.64, 0.8038], ["O", 0.8153, 0.146, 0.6429], ["Y", 0.3999, 0.3334, 0.7423], ["O", 0.218, 0.4588, 0.8171], ["O", 0.1936, 0.2312, 0.8525], ["O", 0.8634, 0.7053, 0.9042], ["O", 0.2974, 0.4122, 0.9086], ["O", 0.5828, 0.4195, 0.8801], ["O", 0.8062, 0.4032, 0.912], ["Y", 0.1496, 0.1798, 0.6725], ["Y", 0.606, 0.172, 0.7428], ["O", 0.8397, 0.6024, 0.7855], ["O", 0.6688, 0.329, 0.6448], ["O", 0.3123, 0.1564, 0.9614], ["O", 0.1915, 0.7855, 0.9023], ["Y", 0.3659, 0.2204, 0.8757], ["O", 0.6276, 0.1422, 0.6961], ["O", 0.7057, 0.9447, 0.898], ["O", 0.5229, 0.54, 0.7683], ["O", 0.8248, 0.6571, 0.9622], ["O", 0.999, 0.0091, 0.6428], ["O", 0.5061, 0.0131, 0.9624], ["O", 0.8295, 0.667, 0.6455], ["Y", 0.5181, 0.9317, 0.8746], ["O", 0.1689, 0.8475, 0.645], ["O", 0.7256, 0.3812, 0.8196], ["O", 0.9642, 0.4165, 0.8544], ["Y", 0.5734, 0.9114, 0.6764], ["O", 0.2034, 0.3655, 0.9645], ["Y", 0.0079, 0.6361, 0.9331], ["Y", 0.055, 0.8413, 0.8746], ["Y", 0.7093, 0.1888, 0.9373], ["O", 0.8609, 0.858, 0.8551], ["O", 0.1918, 0.0577, 0.9033], ["Y", 0.1227, 0.1894, 0.9341], ["O", 0.4285, 0.2841, 0.8001], ["O", 0.4972, 0.4851, 0.9648], ["O", 0.156, 0.8181, 0.9634], ["O", 0.6973, 0.0985, 0.8488], ["O", 0.6452, 0.387, 0.7532], ["O", 0.6671, 0.8386, 0.7891], ["O", 0.9992, 0.491, 0.644], ["Ti", 0.2961, 0.7146, 0.7262], ["Y", 0.3182, 0.984, 0.9344], ["O", 0.5072, 0.5146, 0.6436], ["Y", 0.0989, 0.6693, 0.6747], ["Y", 0.6534, 0.4836, 0.6731], ["O", 0.9858, 0.9906, 0.9619]]}, "definitions": "The barrier for holes is the channel's valence edge less the insulator's, and that for electrons is the insulator's conduction edge less the channel's. By our own rule, the glass's valence edge passes over one filled level for every 20 anions, which in oxides usually puts it 0.2 to 0.7 eV under the highest, and with nitrogen can put it further. Its conduction edge passes over up to as many empty levels that are spread over fewer than ten atoms.", "notes_on_the_results": {"caveats": ["Half or more of this design's stacks partly crystallised, so its mean barriers aren't those of a wholly amorphous insulator."]}, "run_times": ["r²SCAN and HSE06 on the channel's crystal (8 atoms): 8 s on 16 vCPUs (Intel Xeon).", "melt, quench and vibrations of the glass with PET-MAD, 6 runs (102 atoms): 833 to 969 s each on 4 vCPUs (Intel Xeon).", "r²SCAN relaxation of the glass in the DFT code, 6 runs (102 atoms): 126 to 508 s each on 16 vCPUs (AMD EPYC, Intel Xeon).", "levels of the glass in the DFT code, once with HSE06 and twice with dielectric-dependent PBE0, 6 runs (102 atoms): 222 to 388 s each on 16 vCPUs (AMD EPYC, Intel Xeon).", "melt and quench of the insulator on the channel with PET-MAD, 10 runs (272 atoms): 815 to 1,704 s each on 16 vCPUs (AMD EPYC, Intel Xeon).", "r²SCAN relaxation of the stack in the DFT code, 10 runs (368 atoms): 173 to 421 s each on 16 vCPUs (AMD EPYC, Intel Xeon)."]}